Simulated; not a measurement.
{"formula": "CeRu2Si2", "space_group": "I4/mmm", "property": "a calculation that gave no result", "of": "relaxed structure and ground state", "method": {"name": "LAK", "program": "VASP 6.6.1", "in_general": "The crystal is relaxed with density functional theory in VASP, a plane-wave PAW code, using LAK, a meta-GGA functional, with spin. DFT starts from a learned potential's guess (PET-MAD or PET-OMat) where that lies near the starting structure, and from the starting structure too where the guess goes far. A few collinear magnetic orders are tried wherever a moment survives, and the relaxation keeps the starting symmetry unless such an order lowers it. All this is at 0 K, for perfectly ordered crystals, without zero-point energy, spin–orbit coupling, a Hubbard U or long-range dispersion forces. VASP gives the energies, forces and stresses, and our own optimiser moves the atoms and the cell, with the stress corrected for the finite cutoff."}, "notes": ["Its times may leave out other runs that it had begun."], "structure": {"relaxed_in": null, "starting_structure": "a measured one from the Crystallography Open Database", "before_relaxation": {"space_group": "I4/mmm", "cell": {"a": 4.185, "c": 9.794}, "sites": [["Ce", "2a", 0, 0, 0], ["Ru", "4d", 0, 0.5, 0.25], ["Si", "4e", 0, 0, 0.3684]]}}, "notes_on_the_results": {"notes": ["The electrons settled in another state when the bands were calculated."]}, "run_times": {"this_calculation": ["VASP, LAK single point, 8 runs: from 66 s (5 atoms, 256 k-points, light settings) to 54 min (20 atoms, 64 k-points, spin-polarised, light settings) on 4 vCPUs (AMD EPYC), summing to 2.0 h.", "VASP, LAK single point (10 atoms, 256 k-points, spin-polarised): 14 min on 16 vCPUs (AMD EPYC).", "The learned potential PET-OMat, finite-difference Hessian to precondition DFT's relaxation, 3 runs: from 10 s (5 atoms) to 11 s (10 atoms) on 4 vCPUs (AMD EPYC), summing to 32 s.", "VASP, LAK relaxation, 3 runs (spin-polarised): from 4.3 min (5 atoms, 245 k-points, 4 steps) to 26 min (10 atoms, 256 k-points, 3 steps) on 16 vCPUs (AMD EPYC), summing to 37 min.", "VASP, LAK single point with band energies, 3 runs (5 atoms, 512 k-points, bands at 128 k-points, spin-polarised): 3.4 to 6.1 min each on 16 vCPUs, summing to 13 min.", "Together these used 25 vCPU-hours."]}}